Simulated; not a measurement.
{"material": "Ruddlesden–Popper Ca₄Ti₃O₁₀, as a (001) film at 0% biaxial strain", "wanted": "its permittivity, soft modes and gap, as a capacitor's dielectric", "series": ["Ruddlesden–Popper A₄Ti₃O₁₀, as a (001) film at 0% biaxial strain: A changes", "Ruddlesden–Popper Caₙ₊₁TiₙO₃ₙ₊₁, as a (001) film at 0% biaxial strain: n changes", "Ruddlesden–Popper Ca₄Ti₃O₁₀, as a (001) film under biaxial strain: the strain changes", "Ruddlesden–Popper Ca₄M₃O₁₀, as a (001) film at 0% biaxial strain: M changes"], "method": "Plane-wave PAW DFT in VASP 6.6.1 (a patched build, r10), at 0 K and without spin, in a neutral periodic cell, Ca₈Ti₆O₂₀. It has a cutoff of 600 eV, mostly the GW potentials, a correction for Pulay stress, and 16 k-points, moved a quarter of a step off Γ. The learned potential PET-MAD searched for distortions from 33 shaken starts, and PBEsol relaxed its lowest 2 minima and went on from the lowest. Each functional relaxed the atoms and the lattice itself, and went on downhill wherever a vibration at Γ was unstable, alone or with a strain, whose stiffness was taken from the learned potential. So only distortions with this cell's period were tried. The film is a bulk cell with no surfaces, which can stretch and shear out of its plane. Its strain is counted from the stress-free cell's lattice in the same functional, made tetragonal at its own volume, and is positive in tension. Force constants are by central differences: along all 99 directions in PBEsol, and along the soft and polar ones (20 in r²SCAN+rVV10 and 21 in the LDA) in the others, with PBEsol's between the rest. Optical permittivities and Born charges are by perturbation theory, which VASP doesn't have for meta-GGAs. So each permittivity that is labelled r²SCAN+rVV10 has that functional's structure and forces, but PBEsol's optical part and Born charges on that structure. For fields of 1 MV/cm, the atoms are relaxed at fixed strain under the field's forces on their zero-field Born charges, with the symmetry that the field leaves. Gaps are on a finer mesh through Γ. A hybrid's is for the r²SCAN+rVV10 structure, as PBEsol's gap there plus the hybrid's change from it on a coarse mesh. The dielectric-dependent hybrid is PBE0 with its share of exact exchange set to 1 over PBEsol's mean optical permittivity there.", "definitions": "Permittivities are relative and at fixed strain, for one domain with classical ions at 0 K, and have no part from moving walls, hopping defects or carriers. a, b and c are the conventional axes of the ideal Ruddlesden–Popper structure, as this cell deforms them. Where it shears them, values along a, b and c are along the three perpendicular directions that lie nearest to them. A mean is a third of the trace. A numerical range is for every force constant being 0.1 eV/Å² stiffer or softer, and a permittivity is given as over a value where a direction that carries a dipole is too flat to resolve. The permittivity between two fields is the change in electric displacement over the change in field, each applied to the relaxed cell. An axis's soft mode is the lowest transverse vibration that gives at least a tenth of the ions' permittivity along it, or else the one that gives most. Where several give about a tenth, a slight change in the forces can change which that is. Even with no strain, a film's plane can split equal vibrations, and so their share. Vibrations within 5 per cm of each other count as one. A negative frequency is an imaginary one. A polar distortion is one that allows a polarisation which the ions on their ideal sites wouldn't, and may be only a dopant's off-centring. Shifts are from the nearest ideal sites, less the anions' mean shift. Their polarisation has no part from the electrons, and includes that of the atoms that move around a dopant or vacancy, which isn't ferroelectricity. Space groups hold within 0.012 Å, and coordinations are Hoppe's effective ones. A cell's framework is the bonds of the cations on Ti's sites, up to 1.3 times each one's mean length. The cell counts as its phase while it keeps most of the ideal framework's bonds, gains few others, and keeps roughly its shape, so it may be tilted, distorted, or rebuilt around a dopant.", "known_errors": ["Against measurements, where the first method is judged by marks that were set beforehand. In these checks alone, a cell with any polar distortion counts as having a 1/ε of 0, since none of the measured crystals is ferroelectric.", "1/ε of titanates and KTaO₃ at room temperature, in r²SCAN+rVV10, PBEsol and the LDA: 5 values are off by a mean 46%, 61% and 32%, or with signs −43%, −61% and −12% (mark 20%). That misses. Scored again afterwards, with each polar cell's own permittivity: 5 values are off by a mean 36%, 42% and 32%, or with signs −33%, −41% and −12%.", "1/ε of rutile, titanates and BaZrO₃ under 50 K, in r²SCAN+rVV10, PBEsol and the LDA: 6 values are off by a mean 32%, 49% and 31%, or with signs −27%, −49% and −2.7% (mark 20%). That misses.", "1/ε between undoped oxides or their axes, in r²SCAN+rVV10, PBEsol and the LDA: 20 changes are off by 23%, 24% and 26% of their mean size (mark 50%); the sign is right in 20, 20 and 20 of 20 (mark 80%). That passes. Scored again afterwards, with each polar cell's own permittivity: 20 changes are off by 24%, 26% and 26% of their mean size; the sign is right in 20, 19 and 20 of 20.", "Whether a crystal, alloy or strained film is ferroelectric when cold, in r²SCAN+rVV10, PBEsol and the LDA: it's right in 17, 15 and 17 of 19 (mark 80%). That passes.", "Anatase's soft mode under strain, with no measurement on strained rutile, in r²SCAN+rVV10, PBEsol and the LDA: 3 changes are off by 113%, 121% and 62% of their mean size (mark 50%); the sign is right in 3, 3 and 3 of 3 (mark 100%). That misses.", "SrTiO₃'s permittivity between ±1 MV/cm at room temperature, from a fit that is probably extrapolated, and which of two directions in rutile a field lowers more, in r²SCAN+rVV10, PBEsol and the LDA: 1 value is off by 39%, 54% and 17%, or with signs 39%, 54% and 17% (mark 30%); the sign is right in 1, 1 and 1 of 1 (mark 100%). That misses.", "Undoped oxides' soft modes at room temperature, in r²SCAN+rVV10, PBEsol and the LDA: 11 values are off by a mean 17%, 27% and 15%, or with signs −14%, −27% and −9% (mark 15%). That misses.", "Lattice constants from rutile to RuO₂, IrO₂ and SnO₂, in r²SCAN+rVV10, PBEsol and the LDA: 6 changes are off by 10%, 17% and 16% of their mean size (mark 20%); the sign is right in 6, 6 and 6 of 6 (mark 100%). That passes.", "Undoped oxides' lattice constants at room temperature, in r²SCAN+rVV10, PBEsol and the LDA: 12 values are off by a mean 0.2%, 0.3% and 1.2%, or with signs −0.2%, −0.3% and −1.2% (mark 0.5%). That passes.", "Undoped oxides' optical permittivity, which for the first method is PBEsol's on its structure, in r²SCAN+rVV10, PBEsol and the LDA: 7 values are off by a mean 15%, 16% and 15%, or with signs 15%, 16% and 15% (mark 10%). That misses.", "Undoped oxides' gaps, mostly optical ones, in HSE06, the dielectric-dependent hybrid, r²SCAN+rVV10, PBEsol and the LDA: 18 values are off by a mean 8%, 6%, 29%, 42% and 40%, or with signs −2.6%, 3.0%, −29%, −42% and −40% (mark 10%); 11 changes are off by 38%, 20%, 38%, 48% and 43% of their mean size (mark 50%); the sign is right in 10, 11, 10, 9 and 10 of 11 (mark 80%). That passes.", "A ferroelectric cell's permittivity is that of one frozen domain. So a dopant or strain that makes it more polar can lower it here, and yet raise it at room temperature, by bringing the Curie point nearer. No such permittivity has a check against measurements.", "A finer k-mesh moved a soft mode's force constant by up to 0.1 eV/Å² in rutile, anatase and SrTiO₃, which is about 3% of a permittivity of 100, and 30% of one of 1,000. Equivalent axes can differ by as much. Four cases were repeated whole on finer meshes, which moved their gaps by under 1%.", "In the first 63 repeats in Quantum ESPRESSO, with other potentials, PBEsol's 1/ε differed by a median 3%. Soft crystals differed more: KTaO₃'s permittivity was about 330 here and 2,500 there, and BaO's 109 and 75.", "The learned potential slightly favours polar forms. Of the first 135 cells that were searched again from another seed, two ended lower, by 1 and 4 meV per formula unit. "], "static_permittivity_normal_to_the_film": {"r²SCAN+rVV10": 34.1, "PBEsol": 35.3}, "mean_static_permittivity": {"r²SCAN+rVV10": 129, "PBEsol": 183, "LDA": 85.3}, "principal_static_permittivities": {"r²SCAN+rVV10": [158, 194], "PBEsol": [185, 328], "LDA": [102, 122]}, "optical_permittivity_along_a_b_c": {"PBEsol": [5.69, 5.69, 5.49], "LDA": [5.73, 5.73, 5.53]}, "normal to the film": {"static_permittivity's_numerical_range": {"r²SCAN+rVV10": [33.6, 34.5], "PBEsol": [34.7, 35.8], "LDA": [31.2, 32.0]}, "polarisation_gained_in_each_field_uC_per_cm2": {"r²SCAN+rVV10": [2.92, 2.92], "PBEsol": [3.03, 3.03], "LDA": [2.71, 2.71]}, "energy_stored_in_each_field_J_per_cm3": {"r²SCAN+rVV10": [1.46, 1.46], "PBEsol": [1.51, 1.51], "LDA": [1.36, 1.36]}}, "soft_mode_along_a_b_c_per_cm": {"r²SCAN+rVV10": [78, 78, 228], "PBEsol": [55, 55, 197], "LDA": [93, 93, 234]}, "its_share_of_the_ions'_permittivity": {"r²SCAN+rVV10": [0.31, 0.31, 0.26], "PBEsol": [0.47, 0.47, 0.11], "LDA": [0.12, 0.12, 0.27]}, "the_cell's_lowest_and_highest_optical_vibration_per_cm": {"PBEsol": [55, 794]}, "gap_eV": {"r²SCAN+rVV10": 2.84, "PBEsol": 2.46, "LDA": 2.43, "HSE06": 4.0, "dielectric-dependent hybrid": 4.05}, "dielectric-dependent_hybrid's_share_of_exact_exchange": 0.177, "space_group": {"r²SCAN+rVV10": "P2_1/c", "PBEsol": "P2_1/c", "LDA": "P2_1/c"}, "a_b_c_A": {"r²SCAN+rVV10": [3.819, 3.819, 26.991], "PBEsol": [3.82, 3.82, 26.892], "LDA": [3.781, 3.781, 26.626]}, "angles_deg": {"r²SCAN+rVV10": [89.7, 89.7, 90.0], "PBEsol": [89.6, 89.6, 90.0], "LDA": [89.6, 89.6, 90.0]}, "volume_per_formula_unit_A3": {"r²SCAN+rVV10": 196.87, "PBEsol": 196.21, "LDA": 190.36}, "mean_polar_shift_of_Ti_along_a_b_c_A": {"r²SCAN+rVV10": [0.0, 0.0, 0.0], "PBEsol": [0.0, 0.0, 0.0], "LDA": [0.0, 0.0, 0.0]}, "mean_angle_at_the_anions_that_join_octahedra_deg": {"r²SCAN+rVV10": 156.0, "PBEsol": 155.3, "LDA": 154.6}, "as_a_film": {"normal_along_a_b_c": [0.0, 0.0, 1.0], "mean_stress_in_the_plane_GPa": {"r²SCAN+rVV10": 0.0, "PBEsol": 0.0, "LDA": 0.0}}, "what_explains_them_in_r²SCAN+rVV10": {"by_element": {"Ca": {"mean_bond_A": 2.437, "shortest_bond_A": 2.271, "coordination": 6.9, "largest_shift_A": 0.22, "mean_PBEsol_born_charge_along_a_b_c_e": [2.39, 2.39, 2.59]}, "Ti": {"mean_bond_A": 1.951, "shortest_bond_A": 1.925, "coordination": 6.0, "largest_shift_A": 0.1, "mean_PBEsol_born_charge_along_a_b_c_e": [6.84, 6.84, 6.09]}, "O": {"largest_shift_A": 0.43, "mean_PBEsol_born_charge_along_a_b_c_e": [-3.01, -3.01, -2.86]}}, "framework's_bonds": {"ideal": 36, "lost": 0, "new": 0}, "valence_edge": {"over_the_mean_potential_at_the_oxygen_cores_eV": 121.82, "elements'_shares": {"O": 0.96}}, "conduction_edge": {"over_the_mean_potential_at_the_oxygen_cores_eV": 124.66, "elements'_shares": {"Ti": 0.95}}}, "changes": {"from": "Ruddlesden–Popper Ca₄Ti₃O₁₀, stress-free", "1000 over the mean static permittivity": {"r²SCAN+rVV10": -0.4, "PBEsol": -0.7, "LDA": -0.6, "methods_agree_on_the_sign": "yes"}, "the gap, in eV": {"r²SCAN+rVV10": -0.01, "PBEsol": -0.04, "LDA": -0.05, "HSE06": -0.03, "dielectric-dependent hybrid": -0.03, "methods_agree_on_the_sign": "too close to tell"}}, "run_times": ["a search with the learned potential PET-MAD, 2 runs (34 atoms): 127 to 146 s each on 16 vCPUs (AMD EPYC, Intel Xeon).", "PBEsol relaxation in VASP, 6 runs (34 atoms): 292 to 400 s each on 32 vCPUs (AMD EPYC).", "PBEsol forces on displaced atoms in VASP, 10 runs (34 atoms): 888 to 1,922 s each on 32 vCPUs (AMD EPYC, Intel Xeon).", "r²SCAN+rVV10 relaxation in VASP, 2 runs (34 atoms): 1,110 to 1,152 s each on 32 vCPUs (AMD EPYC, Intel Xeon).", "PBEsol permittivity and Born charges by perturbation theory in VASP, 3 runs (34 atoms): 2,057 to 2,426 s each on 32 vCPUs (AMD EPYC, Intel Xeon).", "r²SCAN+rVV10 forces on displaced atoms in VASP, 12 runs (34 atoms): 635 to 1,141 s each on 32 vCPUs (AMD EPYC, Intel Xeon).", "r²SCAN+rVV10 relaxation under constant forces in VASP (34 atoms): 1,044 s on 32 vCPUs (AMD EPYC).", "r²SCAN+rVV10 levels on a fine mesh in VASP (34 atoms): 342 s on 32 vCPUs (AMD EPYC).", "PBEsol relaxation under constant forces in VASP (34 atoms): 447 s on 32 vCPUs (AMD EPYC).", "PBEsol levels on a fine mesh in VASP, 3 runs (34 atoms): 119 to 167 s each on 32 vCPUs (AMD EPYC, Intel Xeon).", "LDA relaxation in VASP, 2 runs (34 atoms): 420 to 523 s each on 32 vCPUs (AMD EPYC, Intel Xeon).", "LDA forces on displaced atoms in VASP, 6 runs (34 atoms): 297 to 4,747 s each on 32 vCPUs (AMD EPYC, Intel Xeon).", "LDA permittivity and Born charges by perturbation theory in VASP (34 atoms): 2,419 s on 32 vCPUs (AMD EPYC).", "LDA relaxation under constant forces in VASP (34 atoms): 452 s on 32 vCPUs (AMD EPYC).", "LDA levels on a fine mesh in VASP (34 atoms): 191 s on 32 vCPUs (AMD EPYC).", "HSE06 single point in VASP, 2 runs (34 atoms): 1,348 to 1,536 s each on 32 vCPUs (AMD EPYC, Intel Xeon).", "dielectric-dependent hybrid single point in VASP (34 atoms): 1,490 s on 32 vCPUs (AMD EPYC)."]}